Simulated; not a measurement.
{"formula": "ScS", "space_group": "P6_3/mmc", "property": "surface energy and work function", "of": {"face": "(1 0 -1 1)", "terminations": ["S, with Sc at 0.61 Å and S at 1.27 Å beneath it as cut", "Sc, with S at 1.38 Å beneath it as cut"]}, "method": {"name": "r²SCAN on a slab", "program": "dft", "known_error": "In our r²SCAN tests, work functions were 0.2 eV too low on average and up to 0.7 (37 faces of 16 crystals), and five elements' mean surface energies within 21% of measurement; compounds' are untested."}, "notes": ["The surface stress is rough: in our test on one face of a metal, it went from 0.8 to 1.9 N/m with the mesh and the thickness.", "The cut isn't flat, but goes round some atoms.", "The cut breaks 28.0 Sc–Sc (3.30 to 3.64 Å) and 19.4 Sc–S (2.55 to 2.67 Å) bonds per nm², for the two new faces together.", "The slab's two sides differ, so its energy and stress are their means, and any pair of numbers is in the order of the terminations.", "The slab is bare and stoichiometric. A learned potential (PET-OMat) chose its cut and starting positions, from which r²SCAN relaxed it, with its middle held. A reconstruction may have been missed, and no other thickness was tried."], "structure": {"cell": {"a": 3.641, "c": 12.365}, "sites": [["Sc", "4f", "1/3", "2/3", 0.6165], ["S", "2a", 0, 0, 0], ["S", "2c", "1/3", "2/3", 0.25]], "relaxed_in": "r²SCAN", "starting_structure": "a calculated one from the Open Quantum Materials Database", "slab": {"atoms": 32, "thickness_A": 12.2, "surface_cell": {"a": 3.64, "b": 12.89, "gamma": 81.9}}}, "values": {"mean_surface_energy_J_per_m2": 1.06, "work_function_eV": [3.15, 3.04], "mean_tensile_surface_stress_averaged_over_directions_N_per_m": 0.9, "outer_atoms_move_out_from_slab_middle_A": [{"S": -0.15}, {"Sc": -0.35}]}, "ground_state": {"method": "r²SCAN", "program": "dft", "energy_above_hull_meV_per_atom": 0, "magnetic_order": "none"}, "notes_on_the_results": {"notes": ["Another cut of this face gives 1.06 J/m²."]}, "run_times": {"this_property": ["The learned potential PET-OMat, first guess at the structure, which DFT may not use (8 atoms): 13 s on 4 vCPUs (AMD EPYC).", "The learned potential PET-OMat, screening and relaxations of candidate slabs, 3 runs (at most 112 atoms): from 19 s (1 face) to 2.9 min (13 faces) on 16 vCPUs (AMD EPYC), summing to 4.2 min.", "r²SCAN relaxation in a fixed cell, 4 runs (cell with vacuum): from 11 s (16 atoms, 60 k-points, 4 steps) to 76 s (64 atoms, 15 k-points, 5 steps) on 16 vCPUs (AMD EPYC), summing to 3.1 min.", "r²SCAN single point, 6 runs: from 17 s (16 atoms, 135 k-points, cell with vacuum) to 2.0 min (64 atoms, 40 k-points, cell with vacuum) on 16 vCPUs, summing to 5.7 min.", "r²SCAN single point, 2 runs (8 atoms): 48 s (1,575 k-points) and 84 s (1,650 k-points) on 4 vCPUs (AMD EPYC).", "Together these used 3.6 vCPU-hours.", "These runs were for 4 cuts of its faces together."]}}